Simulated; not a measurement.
{"series": "Guests as interstitials at the coincidence interface of NiAl(110) with Ru(0001)", "what_changes": "the guest", "about": "These values are gathered from the members' own records, and the series may have further members that aren't given here. A pair of members is compared in the methods that have both. The methods disagree on it if two put it in opposite orders, each by more than any stated margin, and it's otherwise too close to tell if one is within that margin. Signs are counted likewise. A percentage is null where the mean size is within the margin. Agreement between methods doesn't show that they're right.", "quantities": [{"quantity": "segregation energy, in eV: the guest's lowest form at the interface less its lowest in the bulk, so negative where it's bound", "methods_and_checks": ["r²SCAN relaxations, from a learned potential's search, with the other methods as single points on those structures, scaled to their own lattices. They're at 0 K, with one guest in a small periodic cell. A guest is kept to its named sort of site, in the bulk too, though it may prefer another. In our tests on 6 cases at interfaces, twice the area moved the lowest segregation energy by 0.04 eV on average (8% of the mean size, and at most 0.11 eV), and the change in the work of separation by 0.07 eV on average (8% of the mean size, and at most 0.18 eV). Harder searches on other potentials found a form over 0.05 eV lower, in the bulk or at the interface, in none of 20 random cases, and on the faces in 4 of 20. None of those tests had a compound wire or SiO2. An added guest in a conducting compound has many forms. Too few measurements could be compared to pass or fail our segregation energies at interfaces. Against the only one, a loosely measured enthalpy at Al's interface with Al₂O₃, r²SCAN bound the guest too weakly, by 57% of the measured size."], "members": [{"member": "H as an interstitial", "r²SCAN": -0.6, "PBEsol": -0.62, "RPBE": -0.6}, {"member": "B as an interstitial", "r²SCAN": -3.16, "PBEsol": -3.13, "RPBE": -2.91}, {"member": "C as an interstitial", "r²SCAN": -2.37, "PBEsol": -2.41, "RPBE": -2.21}, {"member": "N as an interstitial", "r²SCAN": -1.04, "PBEsol": -1.13, "RPBE": -1.01}, {"member": "O as an interstitial", "r²SCAN": -0.72, "PBEsol": -0.68, "RPBE": -0.64}, {"member": "F as an interstitial", "r²SCAN": -0.85, "PBEsol": -0.85, "RPBE": -0.79}], "agreement": {"margin": 0.05, "all methods": {"on_each_member's_sign": {"agree": 6, "disagree": 0}, "on_each_pair's_order": {"agree": 14, "disagree": 0, "too_close_to_tell": 1}}, "PBEsol against r²SCAN": {"on_each_member's_sign": {"agree": 6, "disagree": 0}, "on_each_pair's_order": {"agree": 15, "disagree": 0}, "mean_difference": -0.0133, "mean_absolute_difference_as_percent_of_the_mean_size": 2.5, "mean_absolute_difference_in_changes_between_members_as_percent_of_their_mean_size": 4.9}, "RPBE against r²SCAN": {"on_each_member's_sign": {"agree": 6, "disagree": 0}, "on_each_pair's_order": {"agree": 14, "disagree": 0, "too_close_to_tell": 1}, "mean_difference": 0.0967, "mean_absolute_difference_as_percent_of_the_mean_size": 6.6, "mean_absolute_difference_in_changes_between_members_as_percent_of_their_mean_size": 9.3}}}, {"quantity": "change in the ideal work of separation, in eV for each guest, when the interface is parted into two free faces, with the guest on the face of the wire", "methods_and_checks": ["r²SCAN relaxations, from a learned potential's search, with the other methods as single points on those structures, scaled to their own lattices. They're at 0 K, with one guest in a small periodic cell. A guest is kept to its named sort of site, in the bulk too, though it may prefer another. In our tests on 6 cases at interfaces, twice the area moved the lowest segregation energy by 0.04 eV on average (8% of the mean size, and at most 0.11 eV), and the change in the work of separation by 0.07 eV on average (8% of the mean size, and at most 0.18 eV). Harder searches on other potentials found a form over 0.05 eV lower, in the bulk or at the interface, in none of 20 random cases, and on the faces in 4 of 20. None of those tests had a compound wire or SiO2. An added guest in a conducting compound has many forms. This sort missed its lab check, of the sign of a guest's effect on adhesion. With the guest in the lowest form that counted on either face, r²SCAN (in some cases r²SCAN+rVV10) had the right sign in 12 of 13 cases where it lowers a measured adhesion, and in 6 of 11 where it raises one (3 of 11 before we found values on oxides' faces unsound, and stopped counting them). With the guest kept on the wire's face those were 9 of 13 and 9 of 11. Most of the measurements are loose, and a bare face can be far more reactive than a real one."], "members": [{"member": "H as an interstitial", "note": "The clean NiAl parts more easily within itself, so this isn't where the joint would break, and its own atoms may also gain by staying on the other face.", "r²SCAN": -0.58, "PBEsol": -0.47, "RPBE": -0.45}, {"member": "B as an interstitial", "note": "The clean NiAl parts more easily within itself, so this isn't where the joint would break, and its own atoms may also gain by staying on the other face.", "r²SCAN": 0.81, "PBEsol": 0.93, "RPBE": 0.9}, {"member": "C as an interstitial", "note": "The clean NiAl parts more easily within itself, so this isn't where the joint would break, and its own atoms may also gain by staying on the other face.", "r²SCAN": 0.24, "PBEsol": 0.45, "RPBE": 0.37}, {"member": "N as an interstitial", "note": "The clean NiAl parts more easily within itself, so this isn't where the joint would break, and its own atoms may also gain by staying on the other face.", "r²SCAN": -0.73, "PBEsol": -0.54, "RPBE": -0.58}, {"member": "O as an interstitial", "note": "The clean NiAl parts more easily within itself, so this isn't where the joint would break, and its own atoms may also gain by staying on the other face.", "r²SCAN": -1.93, "PBEsol": -1.83, "RPBE": -1.87}, {"member": "F as an interstitial", "note": "The clean NiAl parts more easily within itself, so this isn't where the joint would break, and its own atoms may also gain by staying on the other face.", "r²SCAN": -2.98, "PBEsol": -2.93, "RPBE": -3.04}], "agreement": {"margin": 0.05, "all methods": {"on_each_member's_sign": {"agree": 6, "disagree": 0}, "on_each_pair's_order": {"agree": 15, "disagree": 0}}, "PBEsol against r²SCAN": {"on_each_member's_sign": {"agree": 6, "disagree": 0}, "on_each_pair's_order": {"agree": 15, "disagree": 0}, "mean_difference": 0.13, "mean_absolute_difference_as_percent_of_the_mean_size": 10.7, "mean_absolute_difference_in_changes_between_members_as_percent_of_their_mean_size": 4.2}, "RPBE against r²SCAN": {"on_each_member's_sign": {"agree": 6, "disagree": 0}, "on_each_pair's_order": {"agree": 15, "disagree": 0}, "mean_difference": 0.0833, "mean_absolute_difference_as_percent_of_the_mean_size": 8.5, "mean_absolute_difference_in_changes_between_members_as_percent_of_their_mean_size": 5.1}}}, {"quantity": "change in the ideal work of separation, in eV for each guest, when the interface is parted into two free faces, with the guest on the face of the other material", "methods_and_checks": ["r²SCAN relaxations, from a learned potential's search, with the other methods as single points on those structures, scaled to their own lattices. They're at 0 K, with one guest in a small periodic cell. A guest is kept to its named sort of site, in the bulk too, though it may prefer another. In our tests on 6 cases at interfaces, twice the area moved the lowest segregation energy by 0.04 eV on average (8% of the mean size, and at most 0.11 eV), and the change in the work of separation by 0.07 eV on average (8% of the mean size, and at most 0.18 eV). Harder searches on other potentials found a form over 0.05 eV lower, in the bulk or at the interface, in none of 20 random cases, and on the faces in 4 of 20. None of those tests had a compound wire or SiO2. An added guest in a conducting compound has many forms. This sort missed its lab check, of the sign of a guest's effect on adhesion. With the guest in the lowest form that counted on either face, r²SCAN (in some cases r²SCAN+rVV10) had the right sign in 12 of 13 cases where it lowers a measured adhesion, and in 6 of 11 where it raises one (3 of 11 before we found values on oxides' faces unsound, and stopped counting them). With the guest kept on the wire's face those were 9 of 13 and 9 of 11. Most of the measurements are loose, and a bare face can be far more reactive than a real one."], "members": [{"member": "H as an interstitial", "note": "The clean NiAl parts more easily within itself, so this isn't where the joint would break, and its own atoms may also gain by staying on the other face.", "r²SCAN": -0.76, "PBEsol": -0.69, "RPBE": -0.68}, {"member": "B as an interstitial", "note": "The clean NiAl parts more easily within itself, so this isn't where the joint would break, and its own atoms may also gain by staying on the other face.", "r²SCAN": 0.14, "PBEsol": 0.3, "RPBE": 0.24}, {"member": "C as an interstitial", "note": "The clean NiAl parts more easily within itself, so this isn't where the joint would break, and its own atoms may also gain by staying on the other face.", "r²SCAN": -0.62, "PBEsol": -0.42, "RPBE": -0.59}, {"member": "N as an interstitial", "note": "The clean NiAl parts more easily within itself, so this isn't where the joint would break, and its own atoms may also gain by staying on the other face.", "r²SCAN": -1.54, "PBEsol": -1.45, "RPBE": -1.57}, {"member": "O as an interstitial", "note": "The clean NiAl parts more easily within itself, so this isn't where the joint would break, and its own atoms may also gain by staying on the other face.", "r²SCAN": -1.76, "PBEsol": -1.81, "RPBE": -1.71}, {"member": "F as an interstitial", "note": "The clean NiAl parts more easily within itself, so this isn't where the joint would break, and its own atoms may also gain by staying on the other face.", "r²SCAN": -2.4, "PBEsol": -2.36, "RPBE": -2.26}], "agreement": {"margin": 0.05, "all methods": {"on_each_member's_sign": {"agree": 6, "disagree": 0}, "on_each_pair's_order": {"agree": 15, "disagree": 0}}, "PBEsol against r²SCAN": {"on_each_member's_sign": {"agree": 6, "disagree": 0}, "on_each_pair's_order": {"agree": 15, "disagree": 0}, "mean_difference": 0.085, "mean_absolute_difference_as_percent_of_the_mean_size": 8.4, "mean_absolute_difference_in_changes_between_members_as_percent_of_their_mean_size": 9.6}, "RPBE against r²SCAN": {"on_each_member's_sign": {"agree": 6, "disagree": 0}, "on_each_pair's_order": {"agree": 15, "disagree": 0}, "mean_difference": 0.0617, "mean_absolute_difference_as_percent_of_the_mean_size": 6.0, "mean_absolute_difference_in_changes_between_members_as_percent_of_their_mean_size": 6.4}}}]}